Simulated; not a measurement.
{"formula": "CeO2", "space_group": "Fm-3m", "property": "the electronic permittivity and Born charges in a chosen functional, on the same structure", "method": {"name": "the electrons' response, starting from the crystal as relaxed in r²SCAN", "program": "our DFT code", "settings": {"functional": "pbesol"}, "run_in": "PBEsol", "as_run": ["Our DFT code calculated the response to a field by perturbation theory in PBEsol, on the structure from r²SCAN."], "by_quantity": ["birefringence: PBEsol, on the structure from r²SCAN, of the electrons alone, at long wavelengths; in size", "electronic permittivity: PBEsol, on the structure from r²SCAN", "refractive index: PBEsol, on the structure from r²SCAN, of the electrons alone, at long wavelengths"], "in_general": "Perturbation theory in the chosen functional, with no U, gives the electrons' response to a uniform field, with local fields and exchange and correlation. The structure and magnetic order stay the ground state's, so a difference between functionals is the electrons' alone. Against about 20 crystals' measurements, the mean permittivity in PBEsol was typically 10% high, in r²SCAN 4% high and in HSE06 2% off, more at narrow gaps. Our DFT code, or in a repeat VASP, gives the permittivity and the Born charges, and our own scripts impose the crystal's symmetry and the charges' sum rule, and take square roots for the indices."}, "notes": ["Our DFT code calculated the response to a field by perturbation theory in PBEsol, on the structure from r²SCAN."], "values": {"electronic_permittivity_in_PBEsol": 7.86, "refractive_index_in_PBEsol": 2.804, "birefringence_in_PBEsol": 0}, "structure": {"cell": {"a": 5.438}, "sites": [["Ce", "4a", 0, 0, 0], ["O", "8c", 0.25, 0.25, 0.25]], "relaxed_in": "r²SCAN", "starting_structure": "a measured one from the Crystallography Open Database"}, "notes_on_the_results": {"notes": ["Electronic permittivity ε∞, with the ions held: 7.86. Well below the gap and above the vibrations, the mean gives a refractive index of 2.804.", "Born charges in e, as means over directions: Ce +5.75, O −2.88."]}, "run_times": {"this_calculation": ["Our DFT code, PBEsol single point (3 atoms, 7×7×7 k-mesh): 2 s on 4 vCPUs (Intel Xeon).", "Our DFT code, PBEsol DFPT permittivity and Born charges with their ground state (3 atoms, 7×7×7 k-mesh, 8×8×8 k-mesh for the field's response in a reduced basis): 9 s on 4 vCPUs (Intel Xeon).", "Together these used 44 vCPU-seconds."]}}